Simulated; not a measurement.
{"conductor": "Ag (fcc)", "boundary": "Σ3 (77-5)/(-1 -1 11)[1-10] asymmetric tilt boundary", "disorientation_deg": 60.0, "series": ["The resistance of grain boundaries in Ag (fcc): the misorientation of the (111) twin, on other planes through [1-10]", "The resistance of the Σ3 (77-5)/(-1 -1 11)[1-10] asymmetric tilt boundary in cubic conductors"], "method": "Landauer transmission at zero bias between two semi-infinite perfect crystals, from plane-wave PAW DFT in our DFT code, in r²SCAN, PBEsol and LAK (the meta-GGA of Lebeda, Aschebrock and Kümmel), all on one structure. The junction's potential comes from a slab of 149 atoms, with about 15 Å or more of each crystal, k-points that span 38 Å or more, a Gaussian smearing of 0.1 eV and no search for lower electronic states. Each crystal's potential comes from a bulk run of its own. The plane waves fade out smoothly around 420 eV in r²SCAN, 330 eV in PBEsol and 570 eV in LAK. The conductance per area, G, is averaged over the electrons' energies at 300 K, with the atoms at rest, and is summed over 2,367 inequivalent k-points in r²SCAN, which the program refined. With G₁ and G₂ the perfect crystals' ballistic conductances, the specific resistance is 1/G − (1/G₁ + 1/G₂)/2, a formula that takes the arriving electrons' directions to be randomised. 1 fΩ m² is 10⁻¹⁵ Ω m². In r²SCAN, PBEsol and LAK we left out the program's second self-consistent run, at 300 K and on refined k-points.", "structure_found_by": "The clean boundary is flat, ordered and at 0 K. 2,345 trials on interatomic potentials, ranked by the learned potential PET-MAD, proposed its forms. r²SCAN relaxed the best in a periodic bicrystal, whose boundaries are about 13 Å apart, and this is the lowest that ended soundly, or the simplest that ties with it. It was then set between two perfect crystals at r²SCAN's lattice, which were held at the offset of that bicrystal's grains, and r²SCAN relaxed the 25 Å between them again, in a slab with about 7 Å or more of each.", "tests": "On 15 ordered grain boundaries in 11 conductors, 25 Å of each crystal in the slab changed the resistance by at most 0.5%. Relaxing a region about 10 Å thicker around each of those boundaries changed its resistance by at most 2%. As a second code, SIESTA with TBtrans repeated 200 of our smaller ordered boundaries in PBEsol, on the same structures and by the same formula. Of those, 95 had a guest, and 183 were drawn at random. It gave no result on 2 more. Our DFT code's whole resistance differed from SIESTA's by a median 1.3%, and by at most 20%.", "lab_check": "This method missed its lab check. As a share of what measured polycrystals show for each boundary crossed, which is itself uncertain by up to twofold, the median resistance of clean coincidence boundaries was about 90% in Al, 20% in Cu and 20% in Ni. Against less certain measurements it was about 50% in Au and 80% in Mo. Aluminium's coherent twin resisted 9 times as much as in its one measurement, in each of two programs. Earlier studies by this method missed too, as real boundaries in bulk metals resisted more than the calculated ones.", "doubts": ["Some of these results are doubtful; see the notes after them."], "results": {"r²SCAN": {"specific_resistance_fOhm_m2": 0.114, "conductance_per_fOhm_m2": 0.7867, "perfect_crystal's_ballistic_conductance_per_fOhm_m2": {"lower grain": 0.867, "upper grain": 0.861}, "percent_of_channels_reflected": {"lower grain": 9.23, "upper grain": 8.68}, "percent_that_must_reflect_for_want_of_a_channel_at_the_same_wavevector_of_this_cell": {"lower grain": 4.0, "upper grain": 4.0}, "program's_estimate_of_the_k_sum's_error_in_the_conductance_percent": 0.2}, "PBEsol": {"specific_resistance_fOhm_m2": 0.125, "conductance_per_fOhm_m2": 0.777, "perfect_crystal's_ballistic_conductance_per_fOhm_m2": {"lower grain": 0.863, "upper grain": 0.858}, "percent_of_channels_reflected": {"lower grain": 9.95, "upper grain": 9.43}, "percent_that_must_reflect_for_want_of_a_channel_at_the_same_wavevector_of_this_cell": {"lower grain": 5.0, "upper grain": 4.0}, "program's_estimate_of_the_k_sum's_error_in_the_conductance_percent": 0.2}, "LAK": {"specific_resistance_fOhm_m2": 0.108, "conductance_per_fOhm_m2": 0.791, "perfect_crystal's_ballistic_conductance_per_fOhm_m2": {"lower grain": 0.869, "upper grain": 0.861}, "percent_of_channels_reflected": {"lower grain": 9.02, "upper grain": 8.09}, "percent_that_must_reflect_for_want_of_a_channel_at_the_same_wavevector_of_this_cell": {"lower grain": 4.0, "upper grain": 3.0}, "program's_estimate_of_the_k_sum's_error_in_the_conductance_percent": 0.2}}, "range_across_methods_as_percent_of_their_mean": 14.4, "resistivity_that_one_such_boundary_across_a_line_every_10_nm_would_add_uOhm_cm": {"r²SCAN": 1.14, "PBEsol": 1.25, "LAK": 1.08}, "copper_calculated_likewise": {"boundary": "Σ3 (77-5)/(-1 -1 11)[1-10] asymmetric tilt boundary", "specific_resistance_fOhm_m2": {"r²SCAN": 0.121, "PBEsol": 0.121, "LAK": 0.123}, "this_boundary's_over_that": {"r²SCAN": 0.94, "PBEsol": 1.0, "LAK": 0.88}}, "the_boundary": {"about": "In r²SCAN, for the clean boundary in the periodic bicrystal. A bond joins atoms within 3.5 Å. An atom is disturbed if its neighbours lie, as a root mean square, over a tenth of the shortest bond from their places in either grain. The grains are distorted even in their middles, so the bicrystal's two boundaries interact. ", "lattice_constants_A": [4.105, 4.105, 4.105], "energy_J_m2": 0.372, "excess_volume_A3_per_A2": 0.2, "repeat's_area_A2": 46.7, "the_boundary's_plane_is": "no mirror or glide plane", "disturbed_atoms_per_nm2": 30.0, "net_bonds_missing_per_nm2": 4.3, "shortest_distances_A": {"bicrystal": {"Ag–Ag": 2.75}, "bulk": {"Ag–Ag": 2.9}}}, "its_electrons": {"method": "r²SCAN", "percent_reflected_at_0.15_eV_below_the_Fermi_level_at_it_and_0.15_eV_above": [7.9, 8.9, 10], "least_and_most_Bader_charge_e": {"between_the_crystals": {"Ag": [-0.02, 0.02]}, "in_the_lower_crystal": {"Ag": 0.0}}}, "structure": {"repeat_in_the_plane_A": [[2.9027, 0.0, 0.0], [1.4514, 16.0963, 0.0]], "lower_crystal": {"fills_the_heights_below_A": 0.984, "vectors_A": [[-2.9027, 0.0, 0.0], [-1.4514, -16.0963, 0.0], [-1.4514, -2.4864, 0.3701]], "atoms_A": [["Ag", 2.903, 9.291, 6.721]]}, "atoms_between_A": [["Ag", 1.451, 14.402, 1.172], ["Ag", 2.902, 11.908, 1.526], ["Ag", 1.451, 9.415, 1.899], ["Ag", 2.902, 6.93, 2.272], ["Ag", 1.451, 4.439, 2.645], ["Ag", 2.902, 1.965, 3.033], ["Ag", 2.902, 15.592, 3.405], ["Ag", 1.45, 13.086, 3.736], ["Ag", 2.902, 10.589, 4.104], ["Ag", 1.45, 8.105, 4.494], ["Ag", 2.901, 5.614, 4.851], ["Ag", 1.45, 3.138, 5.265], ["Ag", 2.901, 0.698, 5.661], ["Ag", 2.901, 14.269, 5.943], ["Ag", 1.45, 11.756, 6.304], ["Ag", 2.901, 9.286, 6.712], ["Ag", 1.449, 6.764, 7.063], ["Ag", 2.9, 4.287, 7.467], ["Ag", 1.449, 1.903, 7.998], ["Ag", 1.449, 15.456, 8.143], ["Ag", 2.9, 12.913, 8.481], ["Ag", 1.449, 10.489, 8.958], ["Ag", 2.9, 7.942, 9.226], ["Ag", 1.447, 5.331, 9.655], ["Ag", 1.449, 0.44, 10.4], ["Ag", 2.898, 2.996, 10.562], ["Ag", 1.447, 14.041, 10.615], ["Ag", 2.899, 11.709, 11.308], ["Ag", 1.447, 9.157, 11.424], ["Ag", 2.897, 6.601, 11.692], ["Ag", 2.897, 14.882, 12.822], ["Ag", 1.444, 1.723, 12.831], ["Ag", 1.445, 4.527, 12.976], ["Ag", 2.898, 10.211, 13.68], ["Ag", 1.444, 7.647, 13.836], ["Ag", 1.445, 12.721, 13.981], ["Ag", 2.896, 0.109, 14.782], ["Ag", 2.895, 2.947, 15.01], ["Ag", 2.895, 5.731, 15.366], ["Ag", 2.894, 8.636, 16.022], ["Ag", 2.894, 11.478, 16.184], ["Ag", 2.895, 14.293, 16.316], ["Ag", 1.443, 1.212, 16.93], ["Ag", 1.443, 4.055, 17.272], ["Ag", 1.442, 6.868, 17.698], ["Ag", 1.442, 9.842, 18.123], ["Ag", 1.442, 12.712, 18.352], ["Ag", 1.442, 15.528, 18.651], ["Ag", 2.893, 2.34, 19.136], ["Ag", 2.893, 5.197, 19.533], ["Ag", 2.892, 8.093, 19.9], ["Ag", 2.892, 11.022, 20.28], ["Ag", 2.893, 13.876, 20.583], ["Ag", 1.441, 0.618, 20.934], ["Ag", 1.441, 3.501, 21.365], ["Ag", 1.44, 6.394, 21.739], ["Ag", 1.44, 9.289, 22.1], ["Ag", 1.44, 12.182, 22.477], ["Ag", 1.44, 15.04, 22.818], ["Ag", 2.891, 1.8, 23.187], ["Ag", 2.891, 4.691, 23.574], ["Ag", 2.891, 7.581, 23.946], ["Ag", 2.89, 10.463, 24.315], ["Ag", 2.89, 13.345, 24.69], ["Ag", 1.439, 0.118, 25.05], ["Ag", 1.439, 2.991, 25.415], ["Ag", 1.439, 5.875, 25.791]], "upper_crystal": {"fills_the_heights_above_A": 25.98, "vectors_A": [[2.9027, 0.0, 0.0], [1.4514, 16.0963, 0.0], [0.0, 2.879, 0.3701]], "atoms_A": [["Ag", 2.889, 8.102, 19.873]]}}, "notes_on_the_results": {"doubts": ["The bicrystal in which it was searched was distorted even in its grains' middles, so thicker grains may have another form."]}, "run_times": ["r²SCAN relaxation between two leads, in our DFT code (105 atoms): 562 s on 32 vCPUs (AMD EPYC 9755).", "r²SCAN transmission in our DFT code (149 atoms): 13,024 s on 32 vCPUs (Intel Xeon).", "PBEsol transmission in our DFT code (149 atoms): 6,147 s on 32 vCPUs (AMD EPYC).", "LAK transmission in our DFT code (149 atoms): 12,052 s on 32 vCPUs (AMD EPYC)."]}